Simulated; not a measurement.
{"formula": "Rb8OBr3Cl3", "space_group": "R-3m", "property": "refractive index and optical absorption", "method": {"name": "r²SCAN+rVV10 by independent particles, moved to HSE06's gap, without excitons, local fields, phonons or spin–orbit coupling", "program": "dft", "known_error": "In our tests on 54 crystals with direct gaps over 1.2 eV, it missed the refractive index measured below the gap by 3% on average, while Abbe numbers were about a quarter too high, and absorption near the edge was often only half the measured."}, "notes": ["The onsets share the error of HSE06's gap. In our tests on 150 semiconductors to which it gave 1 to 4 eV, HSE06 missed the measured gap by 0.3 eV on average, and was up to about 1 eV too narrow in ionic ones.", "The remaining notes are on the crystal's structure and ground state.", "The gap in r²SCAN+rVV10 is typically 20 to 30% too narrow, by our tests."], "values": {"refractive_index_at_long_wavelengths": 1.55, "electronic_permittivity": 2.4, "refractive_index_at_589_nm": 1.58, "birefringence_at_long_wavelengths": 0.003, "birefringence_at_589_nm": 0.003, "abbe_number": 21, "onset_of_direct_absorption_at_1_per_μm_eV": 2.93, "onset_above_band_gap_eV": 0.09, "onset_of_direct_absorption_at_10_per_μm_eV": 6.23, "direct_absorption_at_589_nm_per_μm": 0, "efficiency_of_an_ideal_solar_cell_0.5_μm_thick_by_direct_absorption_percent": 4.6}, "structure": {"cell": {"a": 9.295, "c": 23.417}, "sites": [["Rb", "6c", 0, 0, 0.2543], ["Rb", "18h", 0.1408, 0.8592, 0.0668], ["O", "3a", 0, 0, 0], ["Br", "9d", 0.5, 0, 0.5], ["Cl", "9e", 0.5, 0, 0]], "relaxed_in": "r²SCAN+rVV10", "starting_structure": "a calculated one from the Alexandria database"}, "ground_state": {"method": "r²SCAN+rVV10", "program": "dft", "energy_above_hull_meV_per_atom": 27, "magnetic_order": "none"}, "notes_on_the_results": {"notes": ["Every transition is moved up by 0.94 eV, which makes the least direct gap 2.84 eV, as in HSE06. That is also its band gap.", "The transition across r²SCAN+rVV10's least direct gap, at Γ, is weak: its Kane energy 2|p|²/m is 0.30 eV, as a mean over polarisations (0.30 across c and 0.31 along c). That is summed over the 3 transitions within about 0.03 eV of the lowest. The first transition at that point whose mean Kane energy is 1 eV or more lies 2.68 eV higher.", "The polarisations' onsets lie close together: their spread, from where one reaches 1 per μm to where all do, is 0.01 eV.", "Up to 10 eV, the mean ε₂, smoothed by 0.1 eV, has 5 peaks, of which the lowest in energy and the most prominent are 0.42 at 3.6 eV, 0.54 at 6.3 eV, 2.6 at 8.5 eV and 2.5 at 9.0 eV.", "Sunlight (AM1.5G) offers 2.8 mA/cm² above the band gap of 2.84 eV, of which a film 500 nm thick on a mirror, with no reflection at its front, absorbs 2.0. With only the radiative loss of a perfect absorber with that gap, a film's efficiency would be 4.6%."]}, "run_times": {"this_property": ["HSE06 single point with band energies (15 atoms, 16 k-points, bands at 2 k-points): 17 s on 16 vCPUs (AMD EPYC).", "r²SCAN+rVV10 single point with independent-particle optics (15 atoms, 3×3×3 k-mesh, 158 bands, k·p interpolation between the k-points): 38 s on 4 vCPUs (AMD EPYC).", "r²SCAN+rVV10 single point with independent-particle optics (15 atoms, 3×3×3 k-mesh, 1 k-point for the optics, 33 empty bands): 29 s on 4 vCPUs (AMD EPYC).", "Together these used 9.0 vCPU-minutes."]}}